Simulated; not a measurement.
{"fragment": "Rh(Me-amd)(CO)2", "formula": "RhC6H9N2O2", "covered_by": "O*, 16 in the cell, or 10.2 a nm²", "abbreviations": {"Me-amd": "N,N'-dimethylacetamidinate, C4H9N2"}, "face": "Rh(111)", "about": "Part of a network of reactions for the thermal atomic layer deposition of Rh on itself. The slab was cut from the crystal at rev-vdW-DF2's lattice (a = 3.811 Å), and is 6.6 Å thick, with its lowest 50% of atoms held. In rev-vdW-DF2's tests of this slab with Cl, CO and an adatom, a finer k-mesh than the energies' moved an energy of adsorption by up to 0.01 eV (0.6%), a wider cell (where the site was the same) by 0.04 eV (2.1%), and more held layers by 0.06 eV (3.0%), where the percentages are of those energies' mean size. The clean slab has no moment in rev-vdW-DF2, but r²SCAN+rVV10 has a magnetic state that is 3 meV an atom lower, which isn't used.", "method": "Plane-wave PAW DFT in our DFT code. rev-vdW-DF2 made the structures and vibrations, from starts that learned potentials proposed, and r²SCAN+rVV10, optB88-vdW and RPBE are single points on those structures. optB88-vdW is close kin to rev-vdW-DF2, so their agreement shows little. RPBE has no dispersion, so it binds large fragments too weakly, to the slab and to each other. A star marks what is adsorbed. Energies are electronic, with no zero-point energy unless they say so. PET-MAD ran with D3 dispersion. The slab is Rh100, with its lowest 50 atoms held, in a cell of 1.57 nm² by 25 Å, with a dipole correction. Its k-mesh is 2×2 shifted for structures and 3×3 for energies, which are extrapolated from a Gaussian smearing of 0.2 eV. Each energy had a search for lower electronic states. rev-vdW-DF2's also tested for a magnet, and the other methods have spin only where it found one. In a bond or a structure the slab's atoms are marked (s) and the layer's (l), and z is from the slab's highest atom under the layer alone. Atoms count as bonded within 1.22 times the sum of their covalent radii plus 0.1 Å, and hollows of different stacking aren't told apart. Wavenumbers are with the slab held still, so by the reduced mass the stretch of a bond to one of its atoms is too low, by up to about half where that atom is much the lighter. The layer is held still too, so the stretch of a heavy atom's bond to one of its light atoms can be several times too low. The layer's copies are spectators, and whatever the equation names is added to them. Every structure has that same count, which stay whole on the slab but are arranged anew, and its energy is taken against the layer alone, as its own search arranged it, which needn't be the lowest way. What is added can squeeze the spectators into the rest of a small cell, which can cost more than on a wide face at this coverage. Only a metal atom that is added, bare or in a complex, may bond to spectators, and not if one of its ligands is their like. Any other bond to one counts as another species, and so as another step. Whether such a layer would form, or last at a process's temperature, isn't tested here.", "the_layer_alone_in_rev-vdW-DF2": {"copies_by_their_bonds": {"O to 3 Rh": 16}}, "known_errors": ["Against 9 binding energies of H, O and small molecules on Ru, Rh and Ir, derived from measurements, the mean absolute error was 0.33 eV (29% of the mean size) in rev-vdW-DF2, 0.49 (43%) in r²SCAN+rVV10, 0.33 (29%) in optB88-vdW and 0.29 (25%) in RPBE. In rev-vdW-DF2, all of them were too strong. RPBE's error is mostly that of NH₃ and two alkanes, which it binds too weakly or not at all. In rev-vdW-DF2, 7 differences between them of over 0.2 eV (0.61 on average) were 25% off, and 100% had the right sign. So rev-vdW-DF2 missed our pass mark (0.2 eV and 25%, with differences under 50% off and 85% right in sign). Trends between faces are barely tested. No measured case had a halogen, a precursor or a large ligand, or was on Mo or a compound.", "In all 26 whole reactions that were checked against tabulated enthalpies (of metal halides, carbonyls and RuO₄), all four methods put the way from the gaseous precursor to the film too far uphill, by a mean 1.6 to 1.9 eV a molecule (47% to 57% of the mean size). Their spread doesn't show this error, and how it's shared among the steps is unknown.", "That check is of clean faces. Among spectators only two values were checked, water's binding among O on Ru and CO's barrier to burning among O on Rh (with 0.44 of a layer, against the measured 0.5), and the mean absolute error was 0.18 eV (20% of the mean size) in rev-vdW-DF2, 0.33 (37%) in r²SCAN+rVV10, 0.18 (21%) in optB88-vdW and 0.27 (30%) in RPBE. These are too few for a pass.", "A lower arrangement may exist. A fragment that is no step's reactant has seldom had such a start.", "Of 161 random states and tops on covered faces, a search twice as long from another seed found one lower by over 0.1 eV for 29 (18%), by 1.12 eV at most, and only a higher one for 25. It found one for 1 of the 2 that had none.", "In 14 random cases with no spin in the narrower cells, VASP's r²SCAN+rVV10 gave the saddles' heights over their two ends within 0.008 eV of this program's on average (1.0% of their mean size), and 0.04 eV at worst."], "search": "The learned potential PET-MAD relaxed 56 starts, and then 32 changes to the lowest. The starts brought the free molecule down onto the layer or into a hole in it, or took its poses from the clean face, so a lower form may lie behind a barrier. Another learned potential relaxed the lowest again. DFT relaxed 5 of the proposed structures.", "reaction": "Rh(Me-amd)(CO)2(g) → Rh(Me-amd)(CO)2*", "its_energy_eV": {"covered": {"rev-vdW-DF2": -1.79, "r²SCAN+rVV10": -2.61, "optB88-vdW": -1.95, "RPBE": 1.14, "range": "3.75 eV, 200% of their mean size (0.82 eV without RPBE)", "signs": "differ, but only by RPBE's"}, "clean": {"rev-vdW-DF2": -3.56, "r²SCAN+rVV10": -4.22, "optB88-vdW": -3.51, "RPBE": -0.97}}, "rise_from_the_clean_face_eV": {"rev-vdW-DF2": 1.76, "r²SCAN+rVV10": 1.61, "optB88-vdW": 1.56, "RPBE": 2.11, "range": "0.55 eV, 31% of their mean size (0.20 eV without RPBE)", "signs": "agree"}, "entrance": "PET-MAD pressed the molecule through the layer onto the slab and lifted it off in several ways, and DFT relaxed only the highest point of the lowest one or two, with the height of its centre held and springs that keep its bonds from stretching far, which can raise it. A point whose layer then moved by over 0.8 Å is passed over, so the easiest way in may be lower. It lay 3.4 Å from the slab, and at -0.26 eV against the free molecule in rev-vdW-DF2. So no clear barrier over the gas was seen, but the potential may hide one further in.", "in_rev-vdW-DF2": {"bonded": "Rh to 3 Rh; N to 1 Rh; C to 1 Rh", "bonded_on_the_clean_face": "Rh to 3 Rh; N to 1 Rh; C to 3 Rh; C to 1 Rh", "bonds_to_the_slab_Å": {"Rh1–Rh(s)": [2.61, 2.74, 3.07], "N6–Rh(s)": [2.19], "C19–Rh(s)": [1.96]}, "own_bonds_Å": {"Rh1–N6": 2.11, "C2–N6": 1.48, "Rh1–C7": 2.53, "N6–C7": 1.42, "C7–C8": 1.48, "Rh1–N12": 2.04, "C7–N12": 1.3, "N12–C13": 1.45, "Rh1–C17": 1.88, "C17–O18": 1.15, "Rh1–C19": 2.06, "C19–O20": 1.17}, "bader_charge_e": 0.36, "bader_charges_e": {"Rh1": 0.62, "C2": 0.28, "N6": -0.96, "C7": 0.95, "C8": 0.01, "N12": -1.12, "C13": 0.34, "C17": 0.99, "O18": -1.07, "C19": 0.85, "O20": -1.05}, "work_function_eV": {"the_layer_alone": 6.56, "with_it": 5.19}, "wavenumbers_cm-1": "45 66 78 87 94 105 112 120 133 147 159 205 223 237 242 247 269 324 348 377 386 421 428 457 475 520 554 562 608 777 921 987 1014 1077 1085 1102 1130 1134 1239 1345 1381 1389 1408 1410 1422 1429 1436 1447 1581 1849 2021 2921 2934 2940 3004 3006 3008 3038 3050 3063", "to_the_nearest_spectators_Å": ["H3–O(l) 2.36", "H4–O(l) 2.41", "H14–O(l) 2.47"], "structure_Å": "Rh1 0.00 0.00 2.12; C2 1.54 2.62 2.78; H3 2.50 3.16 2.75; H4 0.77 3.25 2.30; H5 1.25 2.45 3.83; N6 1.63 1.33 2.06; C7 2.41 0.39 2.77; C8 3.69 0.70 3.46; H9 4.14 1.62 3.07; H10 3.52 0.81 4.54; H11 4.40 -0.13 3.32; N12 1.76 -0.74 2.84; C13 2.19 -1.94 3.52; H14 3.27 -2.10 3.37; H15 1.64 -2.80 3.11; H16 1.98 -1.87 4.60; C17 -1.22 -1.32 2.66; O18 -1.86 -2.07 3.25; C19 -1.42 1.48 1.94; O20 -1.92 2.04 2.84; Rh(s) -1.14 1.33 0.01; Rh(s) 0.21 -0.91 -0.32; Rh(s) 1.58 1.37 -0.13; O(l) 4.09 2.89 1.03; O(l) -1.03 4.32 1.12; O(l) 4.04 -1.75 1.05"}, "notes_on_the_results": {"doubts": ["Rh(Me-amd)(CO)2* on the clean face has a ligand that touches its Rh only by another atom than the usual C, which is 2.60 Å away."]}, "run_times": ["a search for a fragment's layers with the learned potential PET-MAD (133 atoms): 1,316 s on 16 vCPUs (AMD EPYC).", "anneals by molecular dynamics, and relaxations with a learned potential, and not DFT (116 atoms): 147 s on one shared H100.", "relaxations with a learned potential, and not DFT, 2 runs (116 to 136 atoms): 1 to 3 s each on one shared H100.", "rev-vdW-DF2 relaxation of a slab in our DFT code, 9 runs (116 to 136 atoms): 80 to 4,641 s each on 16 vCPUs (AMD EPYC, Intel Xeon).", "rev-vdW-DF2 single point on a slab in our DFT code, with a search for lower electronic states, 5 runs (116 to 136 atoms): 46 to 1,071 s each on 16 vCPUs (AMD EPYC, Intel Xeon).", "a search for a fragment's poses with the learned potential PET-MAD (120 atoms): 2,304 s on 16 vCPUs (AMD EPYC).", "a search for a fragment's poses among spectators with the learned potential PET-MAD (136 atoms): 1,751 s on 16 vCPUs (Intel Xeon).", "r²SCAN+rVV10 single point on a slab in our DFT code, with a search for lower electronic states, 3 runs (116 to 136 atoms): 272 to 527 s each on 16 vCPUs (AMD EPYC).", "optB88-vdW single point on a slab in our DFT code, with a search for lower electronic states, 2 runs (116 to 136 atoms): 91 to 199 s each on 16 vCPUs (AMD EPYC, Intel Xeon).", "RPBE single point on a slab in our DFT code, with a search for lower electronic states, 2 runs (116 to 136 atoms): 90 to 165 s each on 16 vCPUs (Intel Xeon).", "rev-vdW-DF2 force constants of an adsorbate by finite differences in our DFT code, 4 runs (136 atoms): 1,056 to 3,735 s each on 16 vCPUs (AMD EPYC, Intel Xeon).", "rev-vdW-DF2 relaxation with a molecule's height held in our DFT code, with the learned potential PET-MAD choosing the steps, 2 runs (136 atoms): 811 to 1,824 s each on 16 vCPUs (AMD EPYC, Intel Xeon).", "rev-vdW-DF2 single point on a slab in our DFT code, with a search for lower electronic states (136 atoms): 571 s on 32 vCPUs (AMD EPYC).", "optB88-vdW single point on a slab in our DFT code, with a search for lower electronic states (136 atoms): 539 s on 32 vCPUs (AMD EPYC).", "RPBE single point on a slab in our DFT code, with a search for lower electronic states (136 atoms): 357 s on 32 vCPUs (AMD EPYC)."]}